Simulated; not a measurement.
{"formula": "Er3Ir3Ga8", "space_group": "Immm", "property": "orbital make-up of the electronic states", "method": {"name": "r²SCAN, with Löwdin's projections of the states", "program": "our DFT code", "known_error": "In our tests on 61 crystals, our DFT code and VASP agreed within 0.05 eV on a centre and 1 point on a share nine times in ten, but another choice of orbitals often changes a share by 10 to 60% of itself, and typically moves a centre by 0.1 eV, or by 0.3 for an early metal's d and 0.7 for a metal's p."}, "notes": ["Our DFT code projects the states on free atoms' orbitals, made orthogonal by Löwdin's method, and our own script averages over energy, so counts and shares are approximate.", "A shell's centre is the mean energy of the middle 80% of its filled states, over all its element's atoms, and its marks are the means around their 10% and 90% points. Its count includes its share of the bonds, so a formally empty shell has one too.", "Energies are from the Fermi level, and states are counted down to −12 eV, or −17 for Er 5d, Ga 4s and Ga 4p. A shell may have gaps between its marks, so its centre is a mean and needn't be a level. Weight in a distant band can pull a mark far out, and the centre too.", "Densities of states are of both spins, and are converged to about 5%, except beside narrow peaks and in dips. Those at the Fermi level are averaged over about 0.1 eV, so beside a steep edge they take in its tail.", "The rest of the states lies in shells that aren't named, such as most elements' outer s, or in no orbital, as between the atoms. Most metals' empty p shells aren't projected on, so their neighbours' counts and shares take in part of that weight.", "The d shell of Er is wide enough to take in part of the neighbours' states, so its weight in the filled states and at the Fermi level can be too high.", "These states are calculated without spin–orbit coupling, which would split Ir 5d.", "The remaining notes are on the crystal's structure and ground state.", "Er is calculated as trivalent, with its 4f electrons held in the core, so their moment and levels are left out. Its PAW file is pslibrary's, regenerated with an added f projector that was set by agreement with VASP.", "The ground state's values with spin–orbit coupling are our DFT code's without it, plus the changes that VASP finds in r²SCAN, since our DFT code can't add it with our PAW files that hold 4f electrons in the core."], "values": {"filled_shells": {"Er 5d": {"electrons_per_atom": 2.1, "centre_eV": -2.86, "lower_mark_eV": -7.4, "upper_mark_eV": -0.4}, "Ir 5d": {"electrons_per_atom": 8.0, "centre_eV": -2.96, "lower_mark_eV": -5.1, "upper_mark_eV": -1.1}, "Ga 4s": {"electrons_per_atom": 1.0, "centre_eV": -7.15, "lower_mark_eV": -10.1, "upper_mark_eV": -2.5}, "Ga 4p": {"electrons_per_atom": 2.2, "centre_eV": -3.61, "lower_mark_eV": -8.2, "upper_mark_eV": -0.7}}, "states_at_the_fermi_level_per_eV_per_atom": 0.42, "mean_states_per_eV_per_atom_in_ranges_from_the_fermi_level": {"−1.5 to 0 eV": 0.49, "−0.3 to 0 eV": 0.46, "0 to 0.3 eV": 0.33, "0 to 1.5 eV": 0.27}, "shares_at_the_fermi_level_percent": {"Ga 4p": 39, "Er 5d": 26, "Ir 5d": 24, "Ga 4s": 4, "the rest": 6}, "states_at_the_fermi_level_per_eV_per_atom_of_its_element": {"Er 5d": 0.53, "Ir 5d": 0.48, "Ga 4s": 0.03, "Ga 4p": 0.29}}, "structure": {"cell": {"a": 4.147, "b": 9.72, "c": 12.242}, "sites": [["Er", "2a", 0, 0, 0], ["Er", "4i", 0, 0, 0.3321], ["Ir", "2d", 0.5, 0, 0.5], ["Ir", "4h", 0, 0.2226, 0.5], ["Ga", "8l", 0, 0.2843, 0.1236], ["Ga", "8l", 0, 0.3709, 0.3292]], "relaxed_in": "r²SCAN", "starting_structure": "a calculated one from the Materials Project"}, "ground_state": {"method": "r²SCAN", "program": "our DFT code", "energy_above_hull_meV_per_atom": 62, "magnetic_order_without_4f_moments": "none"}, "notes_on_the_results": {"notes": ["Within 1.5 eV of the Fermi level the density of states, per eV and atom and averaged over about 0.1 eV, is highest (0.76) at the lower end of that range. Within 1.5 eV of the Fermi level it is lowest (0.15) at the upper end of that range."]}, "run_times": {"this_property": ["Our DFT code, r²SCAN single point with density of states (14 atoms, 9×9×9 k-mesh, 17×17×17 k-mesh for the density of states): 2.0 min on 16 vCPUs (AMD EPYC)."]}}